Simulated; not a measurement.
{"formula": "WMoSeS3", "space_group": "P3m1", "property": "phonon spectrum", "method": {"name": "harmonic phonons by finite displacements in r²SCAN+rVV10", "program": "The DFT code for the forces and phonopy 4.13 for the interpolation, with our own scripts for the force constants and sums", "known_error": "In our tests of r²SCAN on insulators without moments, the highest optical frequency at Γ, without any longitudinal shift, was typically 1.3% from the measured one (91 crystals) and the entropy at 298 K 1.2% (62), with nine in ten within about 6 and 4%, but one soft polar mode was 30% too low."}, "notes": ["The force constants are from frozen waves at 8 distinct wavevectors, on a superlattice that is at least 12 Å across.", "The LO–TO splitting is from Born charges and ε∞ found by perturbation theory with r²SCAN.", "The optical frequencies at Γ are without the shift of the longitudinal modes.", "The sums over the modes are given whether or not the crystal survives to each temperature, and leave out anharmonicity and thermal expansion.", "An instability between the calculated wavevectors could be missed, as could a weak one to a uniform strain.", "The Debye temperature is that of a Debye spectrum with the same mean frequency, and can lie far from the usual one, which rests on the sound waves.", "The dispersion's lines are in the reciprocal axes of the conventional cell, and run from Γ up to the wave that doubles the primitive cell. A point with * is interpolated, which is least sure for the lowest branches, and can make a real mode imaginary. At ζ = 0 the longitudinal modes have their shift for that direction.", "The values leave out spin–orbit coupling."], "caution": "Some of these results are doubtful; see the notes after them.", "structure": {"cell": {"a": 3.201, "c": 25.276}, "sites": [["W", "1a", 0, 0, 0], ["W", "1b", "1/3", "2/3", 0.2461], ["Mo", "1a", 0, 0, 0.4917], ["Mo", "1b", "1/3", "2/3", 0.7455], ["Se", "1a", 0, 0, 0.6784], ["Se", "1a", 0, 0, 0.8125], ["S", "1a", 0, 0, 0.1847], ["S", "1a", 0, 0, 0.3075], ["S", "1b", "1/3", "2/3", 0.0614], ["S", "1b", "1/3", "2/3", 0.4305], ["S", "1b", "1/3", "2/3", 0.5529], ["S", "1b", "1/3", "2/3", 0.9386]], "relaxed_in": "r²SCAN+rVV10", "starting_structure": "a calculated one from the Alexandria database"}, "values": {"has_imaginary_modes": null, "highest_frequency_cm-1": 468, "optical_frequencies_at_gamma_cm-1": [17, 17, 19, 19, 27, 27, 31, 34, 47, 172, 172, 248, 283, 283, 293, 293, 294, 294, 294, 294, 351, 351, 351, 351, 362, 379, 379, 411, 420, 423, 434, 436, 467], "highest_longitudinal_frequency_at_gamma_cm-1": 468, "frequencies_at_zone_boundary_cm-1": {"A": [9, 9, 10, 10, 16, 18, 23, 23, 26, 26, 40, 46, 172, 172, 248, 283, 283, 293, 293, 294, 294, 294, 294, 351, 351, 351, 351, 363, 379, 379, 411, 420, 423, 434, 436, 468], "M": [119, 129, 130, 142, 145, 150, 157, 163, 173, 174, 175, 192, 217, 233, 237, 295, 304, 311, 311, 319, 320, 329, 336, 338, 341, 345, 356, 358, 368, 368, 370, 370, 382, 406, 406, 407], "L": [119, 129, 130, 142, 145, 150, 157, 163, 173, 174, 175, 192, 217, 233, 237, 295, 304, 311, 311, 319, 320, 329, 336, 338, 341, 345, 356, 358, 368, 368, 370, 370, 382, 406, 406, 407]}, "dispersion_cm-1": {"(ζ, 0, 0)": {"ζ = 0": [0, 0, 0, 17, 17, 19, 19, 27, 27, 31, 34, 47, 172, 172, 248, 283, 283, 293, 293, 294, 294, 295, 296, 351, 351, 351, 351, 362, 379, 379, 411, 420, 423, 434, 436, 467], "ζ = 1/4": [78, 82, 82, 91, 95, 97, 97, 113, 140, 141, 143, 177, 183, 210, 229, 294, 298, 307, 307, 309, 322, 333, 334, 337, 344, 345, 354, 355, 358, 371, 391, 393, 409, 412, 415, 420], "ζ = 1/2": [119, 129, 130, 142, 145, 150, 157, 163, 173, 174, 175, 192, 217, 233, 237, 295, 304, 311, 311, 319, 320, 329, 336, 338, 341, 345, 356, 358, 368, 368, 370, 370, 382, 406, 406, 407]}, "(ζ, ζ, 0)": {"ζ = 0": [0, 0, 0, 17, 17, 19, 19, 27, 27, 31, 34, 47, 172, 172, 248, 283, 283, 293, 293, 294, 294, 295, 296, 351, 351, 351, 351, 362, 379, 379, 411, 420, 423, 434, 436, 467], "ζ = 1/3*": [132, 144, 144, 151, 151, 154, 175, 181, 182, 185, 187, 206, 219, 220, 236, 289, 304, 317, 321, 332, 332, 337, 339, 349, 349, 352, 352, 354, 356, 356, 357, 361, 370, 393, 395, 396], "ζ = 1/2": [119, 129, 130, 142, 145, 150, 157, 163, 173, 174, 175, 192, 217, 233, 237, 295, 304, 311, 311, 319, 320, 329, 336, 338, 341, 345, 356, 358, 368, 368, 370, 370, 382, 406, 406, 407]}, "(0, 0, ζ)": {"ζ = 0": [0, 0, 0, 17, 17, 19, 19, 27, 27, 31, 34, 47, 172, 172, 248, 283, 283, 293, 293, 294, 294, 295, 295, 351, 351, 351, 351, 363, 379, 379, 411, 420, 423, 434, 436, 468], "ζ = 1/4*": [5, 5, 9, 14, 14, 22, 22, 25, 27, 27, 38, 47, 172, 172, 248, 283, 283, 293, 293, 294, 294, 295, 295, 351, 351, 351, 351, 363, 379, 379, 411, 420, 423, 434, 436, 468], "ζ = 1/2": [9, 9, 10, 10, 16, 18, 23, 23, 26, 26, 40, 46, 172, 172, 248, 283, 283, 293, 293, 294, 294, 294, 294, 351, 351, 351, 351, 363, 379, 379, 411, 420, 423, 434, 436, 468]}}, "density_of_states": {"bin_width_cm-1": 25, "percent_of_modes": [0, 1, 2, 3, 5, 10, 8, 4, 5, 3, 0, 5, 11, 15, 15, 4, 8, 1, 0]}, "mean_frequency_cm-1": 267, "mean_frequency_by_element_cm-1": {"W": 173, "Mo": 244, "Se": 198, "S": 328}, "debye_temperature_of_the_mean_frequency_K": 512, "widest_gap_cm-1": 35, "branch_groups": [{"branches": 15, "range_cm-1": [0, 248], "kinetic_energy_percent": {"Se": 33, "W": 32, "Mo": 19, "S": 15}}, {"branches": 21, "range_cm-1": [283, 468], "kinetic_energy_percent": {"S": 75, "Mo": 15}}], "zero_point_energy_meV_per_atom": 49.6, "vibrational_free_energy_meV_per_atom": {"50 K": 49, "100 K": 48, "200 K": 36, "298 K": 16, "600 K": -85, "1000 K": -276}, "vibrational_entropy_J_per_K_mol_atoms": {"50 K": 1.6, "100 K": 5.8, "200 K": 15.5, "298 K": 23.5, "600 K": 39.5, "1000 K": 52.0}, "isochoric_heat_capacity_J_per_K_mol_atoms": {"50 K": 3.3, "100 K": 9.6, "200 K": 18.2, "298 K": 21.4, "600 K": 24.0, "1000 K": 24.6}, "isochoric_specific_heat_at_298_K_J_per_g_K": 0.283, "mean_on_site_force_constant_N_per_m": {"W": 430, "Mo": 399, "Se": 204, "S": 216}, "rms_displacement_along_one_axis_at_298_K_Å": null, "rms_displacement_along_one_axis_at_0_K_Å": null, "rms_displacement_by_axis_at_298_K_Å": null}, "ground_state": {"method": "r²SCAN+rVV10", "program": "dft", "energy_above_hull_meV_per_atom": 10, "magnetic_order": "none"}, "notes_on_the_results": {"notes": ["The zone's boundary is listed only where a wave doubles the cell. The softest mode there has 51% of its kinetic energy on W, 20% on Se, 18% on S and 12% on Mo, and moves the atoms mostly perpendicular to c.", "A mode at Γ or on the zone's boundary is too soft, beside the calculation's noise, to be sure of its frequency or that it's real, so the displacements are unsettled and may be far off, and the sums at 50 to 200 K are less sure than the rest.", "The remaining notes are on the crystal's structure and ground state.", "At its size, the gap in r²SCAN+rVV10 is typically 20 to 40% too narrow, by our tests, and can be under half the real one."]}, "run_times": {"this_property": ["r²SCAN+rVV10 single point, 169 runs: from 14 s (12 atoms, 384 k-points) to 2.5 min (48 atoms, 96 k-points) on 16 vCPUs (AMD EPYC), summing to 4.0 h.", "r²SCAN DFPT permittivity and Born charges with their ground state (12 atoms, 144 k-points, further k-points of its own for the field's response): 33 s on 16 vCPUs (AMD EPYC).", "phonopy, phonon spectrum and thermal properties from given force constants (12 atoms): 4 s on 4 vCPUs (Intel Xeon).", "phonopy, phonon density of states from given force constants (12 atoms): 2 s on 4 vCPUs (Intel Xeon).", "phonopy, phonon dispersion from given force constants (12 atoms): 2 s on 4 vCPUs (Intel Xeon).", "Together these used 64 vCPU-hours."]}}